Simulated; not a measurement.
{"series": "added F (1/4 for each (1×1) cell), on bare bcc (110) faces of the class: metal", "what_changes": "the material, and with it the slab's cell and thickness", "about": "These values are gathered from the members' own records, and the series may have further members that aren't given here. A pair of members is compared in the methods that have both. The methods disagree on it if two put it in opposite orders, each by more than any stated margin, and it's otherwise too close to tell if one is within that margin. Signs are counted likewise. A percentage is null where the mean size is within the margin. Agreement between methods doesn't show that they're right.", "quantities": [{"quantity": "the mean energy of 1/2 F₂(g) → F(surface), in eV", "methods_and_checks": ["r²SCAN+rVV10, on the lowest structures that a search on learned potentials and DFT's relaxations found. A mean or a change counts from the starting surface. RPBE and rev-vdW-DF2 are single points on the r²SCAN+rVV10 structures and lattice, and of those only rev-vdW-DF2 has dispersion. The cell keeps the untreated lattice, so a modified layer can be strained. Energies have no zero-point, thermal or spin–orbit terms, and none is a barrier. Against measurements, r²SCAN+rVV10 overbound atoms on metals by a mean 12% of their bonds (28% for halogens), where RPBE erred by 5%, and its shifts of levels were off by 38%. Both missed our marks."], "members": [{"member": "bare Mo(110), at 3.6 per nm²", "note": "The added atoms lie on the surface, and break none of its back bonds.", "r²SCAN+rVV10": -4.37, "RPBE": -3.69, "rev-vdW-DF2": -4.08}, {"member": "bare Nb(110), at 3.3 per nm²", "note": "The added atoms lie on the surface, and break none of its back bonds.", "r²SCAN+rVV10": -5.15, "RPBE": -4.4, "rev-vdW-DF2": -4.77}, {"member": "bare W(110), at 3.5 per nm²", "note": "The added atoms lie on the surface, and break none of its back bonds.", "r²SCAN+rVV10": -4.19, "RPBE": -3.54, "rev-vdW-DF2": -3.92}], "agreement": {"margin": 0.03, "all methods": {"on_each_member's_sign": {"agree": 3, "disagree": 0}, "on_each_pair's_order": {"agree": 3, "disagree": 0}}, "RPBE against r²SCAN+rVV10": {"on_each_member's_sign": {"agree": 3, "disagree": 0}, "on_each_pair's_order": {"agree": 3, "disagree": 0}, "mean_difference": 0.693, "mean_absolute_difference_as_percent_of_the_mean_size": 15.2, "mean_absolute_difference_in_changes_between_members_as_percent_of_their_mean_size": 10.4}, "rev-vdW-DF2 against r²SCAN+rVV10": {"on_each_member's_sign": {"agree": 3, "disagree": 0}, "on_each_pair's_order": {"agree": 3, "disagree": 0}, "mean_difference": 0.313, "mean_absolute_difference_as_percent_of_the_mean_size": 6.9, "mean_absolute_difference_in_changes_between_members_as_percent_of_their_mean_size": 11.5}}}, {"quantity": "the change of the work function, in eV", "methods_and_checks": ["r²SCAN+rVV10, on the lowest structures that a search on learned potentials and DFT's relaxations found. A mean or a change counts from the starting surface. RPBE and rev-vdW-DF2 are single points on the r²SCAN+rVV10 structures and lattice, and of those only rev-vdW-DF2 has dispersion. The cell keeps the untreated lattice, so a modified layer can be strained. Energies have no zero-point, thermal or spin–orbit terms, and none is a barrier. Against measurements, r²SCAN+rVV10 overbound atoms on metals by a mean 12% of their bonds (28% for halogens), where RPBE erred by 5%, and its shifts of levels were off by 38%. Both missed our marks."], "members": [{"member": "bare Mo(110), at 3.6 per nm²", "r²SCAN+rVV10": 0.0, "RPBE": 0.02, "rev-vdW-DF2": 0.03}, {"member": "bare Nb(110), at 3.3 per nm²", "r²SCAN+rVV10": -0.22, "RPBE": -0.19, "rev-vdW-DF2": -0.14}, {"member": "bare W(110), at 3.5 per nm²", "r²SCAN+rVV10": 0.18, "RPBE": 0.17, "rev-vdW-DF2": 0.19}], "agreement": {"margin": 0.03, "all methods": {"on_each_member's_sign": {"agree": 2, "disagree": 0, "too_close_to_tell": 1}, "on_each_pair's_order": {"agree": 3, "disagree": 0}}, "RPBE against r²SCAN+rVV10": {"on_each_member's_sign": {"agree": 2, "disagree": 0, "too_close_to_tell": 1}, "on_each_pair's_order": {"agree": 3, "disagree": 0}, "mean_difference": 0.0133, "mean_absolute_difference_as_percent_of_the_mean_size": 15.0, "mean_absolute_difference_in_changes_between_members_as_percent_of_their_mean_size": 10.0}, "rev-vdW-DF2 against r²SCAN+rVV10": {"on_each_member's_sign": {"agree": 2, "disagree": 0, "too_close_to_tell": 1}, "on_each_pair's_order": {"agree": 3, "disagree": 0}, "mean_difference": 0.04, "mean_absolute_difference_as_percent_of_the_mean_size": 30.0, "mean_absolute_difference_in_changes_between_members_as_percent_of_their_mean_size": 17.5}}}]}